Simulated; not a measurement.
{"formula": "MgSi", "space_group": "Pnma", "property": "band gap", "method": {"name": "HSE06, without phonons or spin–orbit coupling", "program": "dft", "known_error": "In our tests HSE06 closed several narrow gaps, of up to 0.3 eV, and an optical one of 0.75 eV. A zero can also be false where the real crystal has a lower symmetry."}, "caution": "The crystal's structure or ground state is in some doubt; see the notes after the results.", "values": {"band_gap_eV": 0.0}, "structure": {"cell": {"a": 8.037, "b": 3.606, "c": 5.207}, "sites": [["Mg", "4c", 0.1653, 0.25, 0.1102], ["Si", "4c", 0.0597, 0.25, 0.616]], "relaxed_in": "r²SCAN", "starting_structure": "a guess, made by putting other elements into another crystal's structure, and relaxing or resizing it with learned potentials"}, "ground_state": {"method": "r²SCAN", "program": "dft", "energy_above_hull_meV_per_atom": 116, "band_gap_eV": 0.0, "magnetic_order": "none"}, "notes_on_the_results": {"notes": ["The remaining notes are on the crystal's structure and ground state.", "Learned potentials relaxed some other structures of this formula and put them higher, and DFT didn't calculate them, so one may still be lower."]}, "run_times": {"this_property": ["HSE06 single point with band energies (8 atoms, 108 k-points, bands at 10 k-points): 18 s on 16 vCPUs (AMD EPYC)."]}}